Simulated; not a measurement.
{"formula": "Ca8AsP3I4", "space_group": "R-3m", "property": "point defect", "of": {"defect": "C on As's site"}, "method": {"name": "HSE06 supercell at one k-point, with the atoms held where r²SCAN+rVV10 left them after a search in PBEsol, and corrected for its size", "program": "VASP 6.6.1, with our DFT code for the band gap and the permittivities, and pydefect 0.10.1 for the correction"}, "notes": ["Charges from +1 to −1 were calculated, in a supercell of 64 atoms whose images lie 12.4 Å apart. There, at one mean-value k-point, away from Γ, VASP relaxed ten defect structures with PBEsol, and then, with r²SCAN+rVV10, the best at each charge that the defect held. A relaxation stops, often at its first step in the second functional, once it is predicted to gain under 4 meV more in the first or 8 meV in the second, and that gain is counted. One that runs out of steps may have up to 50 meV left. The size correction (after Kumagai and Oba) uses a static permittivity of 9.9 to 11.7 by axis.", "Each charge's spin was chosen at a k-point that splits degenerate levels, and in PBEsol unless another came close there, so a higher one may be the true one. Only the nearest neighbours are listed, so longer bonds may be left out.", "The remaining notes are on the crystal's structure and ground state.", "The gap in r²SCAN+rVV10 is typically 20 to 30% too narrow, by our tests."], "structure": {"cell": {"a": 8.6, "c": 22.118}, "sites": [["Ca", "6c", 0, 0, 0.2697], ["Ca", "18h", 0.1648, 0.8352, 0.6026], ["As", "3a", 0, 0, 0], ["P", "9e", 0.5, 0, 0], ["I", "3b", 0, 0, 0.5], ["I", "9d", 0.5, 0, 0.5]], "relaxed_in": "r²SCAN+rVV10", "starting_structure": "a calculated one from the Alexandria database"}, "values": {"host_band_gap_eV": 2.27, "stable_charges": [1, 0, -1], "transition_levels": [{"charges": "+1/0", "above_valence_band_eV": 0.41, "below_conduction_band_eV": 1.85}, {"charges": "0/-1", "above_valence_band_eV": 1.11, "below_conduction_band_eV": 1.16}]}, "ground_state": {"method": "r²SCAN+rVV10", "program": "our DFT code", "energy_above_hull_meV_per_atom": 1, "magnetic_order": "none"}, "notes_on_the_results": {"notes": ["VASP then ran HSE06 on three of the defect's structures and on the perfect cell, with the atoms held. Those are the states that were stable in r²SCAN or might become so, and the hybrid hasn't tested any other charge. The valence-band top is the perfect cell's highest level, moved by r²SCAN's step from its k-point to the true top, and the gap of 2.3 eV is HSE06's by our DFT code. These values leave out spin–orbit coupling, which narrows the ground state's gap by 0.06 eV.", "As the Fermi level rises through the gap, the defect's charge goes from +1 to 0, then −1. (+1/0) lies 0.41 eV above the valence-band top and 1.85 eV below the conduction-band bottom. (0/−1) lies 1.11 eV above the valence-band top and 1.16 eV below the conduction-band bottom.", "Counting from the valence-band top, the study from r²SCAN+rVV10's energies, in the same gap, has (+1/0) at 0.37 eV; (0/−1) at 1.12 eV.", "At a charge of −1, it has 6 Ca at 2.58 Å, where As had 6 Ca at 2.88 Å. At a charge of 0, with one unpaired electron and 75% of the atoms' spin on one C, it has 6 Ca at 2.65 to 2.70 Å, where As had 6 Ca at 2.88 Å. At a charge of +1, with two unpaired electrons and 80% of the atoms' spin on one C, it has 6 Ca at 2.77 to 2.81 Å, where As had 6 Ca at 2.88 Å."], "on_the_method": {"known_error": "Only two deep acceptors' levels were checked, which were 0.06 and 0.13 eV deeper than measured."}}, "run_times": {"this_property": ["Our DFT code, r²SCAN single point, 2 runs (16 atoms): 11 s (25 k-points) and 24 s (108 k-points) on 4 vCPUs (Intel Xeon).", "Our DFT code, r²SCAN single point with band energies (16 atoms, 25 k-points, bands at 35 k-points): 10 s on 16 vCPUs (Intel Xeon).", "Our DFT code, r²SCAN single point with band energies, 2 runs (16 atoms): 10 s (25 k-points, bands at 3 k-points) and 22 s (50 k-points, bands at 4 k-points) on 4 vCPUs (Intel Xeon).", "Our DFT code, HSE06 single point (16 atoms, 25 k-points): 54 s on 16 vCPUs (Intel Xeon).", "Our DFT code, r²SCAN DFPT Γ-point phonons, permittivity and Born charges with their ground state (16 atoms, 50 k-points, further k-points of its own for the field's response): 1.8 min on 16 vCPUs (Intel Xeon).", "pydefect, finite-size charge corrections, 11 runs: 2 s each on 4 vCPUs, summing to 22 s.", "Its runs, timed or not, include those on the perfect crystal, and the semilocal search for the defect's structures."]}}